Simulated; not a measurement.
{"fragment": "cyclo[CH2CH2CH2CH2CH2]", "formula": "C5H10", "face": "Mo₅Si₃(110)", "about": "Part of a network of reactions for the thermal atomic layer deposition of Mo5Si3 on itself. The slab was cut from the crystal at rev-vdW-DF2's lattice (a = 9.661, c = 4.905 Å), and is 6.8 Å thick, with its lowest 39% of atoms held and Si outermost. In rev-vdW-DF2 it had the lowest surface energy of 18 endings of 3 low-index faces that aren't polar, each in its smallest cell, at chemical potentials midway between those of the film's equilibria with its two neighbouring solids. In rev-vdW-DF2's tests of this slab with Cl, CO and an adatom, a finer k-mesh than the energies' moved an energy of adsorption by up to 0.01 eV (0.7%), a wider cell (where the site was the same) by 0.010 eV (0.5%), and more held layers by 0.11 eV (5.8%), where the percentages are of those energies' mean size.", "method": "Plane-wave PAW DFT. rev-vdW-DF2 made the structures and vibrations, from starts that learned potentials proposed, and r²SCAN+rVV10, optB88-vdW and RPBE are single points on those structures. optB88-vdW is close kin to rev-vdW-DF2, so their agreement shows little, and RPBE has no dispersion, so it binds large fragments too weakly. A star marks what is adsorbed. Each fragment is alone in its cell on a clean face, where a film that grows is crowded and rough. Energies are electronic, with no zero-point energy unless they say so. The slab is Mo30Si24, with its lowest 21 atoms held, in a cell of 1.01 nm² by 25 Å, with a dipole correction. Its k-mesh is 2×2 shifted for structures and 3×3 for energies, which are extrapolated from a Gaussian smearing of 0.2 eV. Each energy had a search for lower electronic states. rev-vdW-DF2's also tested for a magnet, and the other methods have spin only where it found one. Free molecules and solids were relaxed in rev-vdW-DF2 too, in cells and meshes of their own, and each method has one cutoff for them and the slab. Atoms count as bonded within 1.22 times the sum of their covalent radii plus 0.1 Å, and hollows of different stacking aren't told apart. Wavenumbers are with the slab held still, so by the reduced mass the stretch of a bond to one of its atoms is too low, by up to about half where that atom is much the lighter.", "search": "The learned potential PET-MAD relaxed 112 starts, which were made by docking it at random sites. It then tried 96 changes to the lowest. Another learned potential relaxed 144 more starts. DFT relaxed 5 of the proposed structures.", "known_errors": ["Against 9 binding energies of H, O and small molecules on Ru, Rh and Ir, derived from measurements, the mean absolute error was 0.33 eV (29% of the mean size) in rev-vdW-DF2, 0.49 (43%) in r²SCAN+rVV10, 0.33 (29%) in optB88-vdW and 0.29 (25%) in RPBE. In rev-vdW-DF2, all of them were too strong. RPBE's error is mostly that of NH₃ and two alkanes, which it binds too weakly or not at all. In rev-vdW-DF2, 7 differences between them of over 0.2 eV (0.61 on average) were 25% off, and 100% had the right sign. So rev-vdW-DF2 missed our pass mark (0.2 eV and 25%, with differences under 50% off and 85% right in sign). Trends between faces are barely tested. No measured case had a halogen, a precursor or a large ligand, or was on Mo or a compound.", "A random 75 early fragments were searched again, about three times as hard and from another seed. In rev-vdW-DF2 that found a state over 0.1 eV lower (3% of a mean formation energy) in 6 of them, by at most 0.8 eV. The larger ones among them had had about 50 to 65 starts on PET-MAD, where later ones have 112."], "adsorption_energy_eV": {"reaction": "cyclo[CH2CH2CH2CH2CH2](g) → cyclo[CH2CH2CH2CH2CH2]*", "rev-vdW-DF2": -0.45, "r²SCAN+rVV10": -0.48, "optB88-vdW": -0.55, "RPBE": 0.26, "range": "0.81 eV, 186% of their mean size (0.10 eV without RPBE)", "signs": "differ, but only by RPBE's"}, "formation_energy_eV": {"reaction": "5 CH4(g) → cyclo[CH2CH2CH2CH2CH2]* + 5 H2(g)", "rev-vdW-DF2": 3.0, "r²SCAN+rVV10": 3.45, "optB88-vdW": 2.92, "RPBE": 4.36, "range": "1.44 eV, 42% of their mean size (0.53 eV without RPBE)", "signs": "agree"}, "desorption": {"about": "Whole, by detailed balance with an ideal gas, assuming that every collision sticks with no barrier, on 15 sites a nm². It may react sooner. The adsorbate's atoms vibrate harmonically on a rigid slab, with imaginary modes and those under 50 cm⁻¹ raised to that, which understates the entropy of what is loosely bound.", "°C": [200, 300, 400], "rev-vdW-DF2_zero_point_change_on_adsorbing_eV": -0.0, "free_energy_of_adsorption_at_10_Pa_eV": {"rev-vdW-DF2": [0.69, 0.91, 1.14], "r²SCAN+rVV10": [0.66, 0.89, 1.12], "optB88-vdW": [0.59, 0.82, 1.04]}, "log10_rate_constant_per_s": {"rev-vdW-DF2": [11.3, 12.0, 12.4], "r²SCAN+rVV10": [11.1, 11.8, 12.3], "optB88-vdW": [10.3, 11.1, 11.7], "range": [1.0, 0.9, 0.7]}, "unbound_at_this_structure_or_too_weakly_bound_for_a_rate_in": ["RPBE"]}, "in_rev-vdW-DF2": {"bonded": "no bond to the slab", "bonds_to_the_slab_Å": "none, and the nearest contact is 2.81 Å", "own_bonds_Å": {"C1–C4": 1.54, "C4–C7": 1.53, "C7–C10": 1.53, "C1–C13": 1.55, "C10–C13": 1.55}, "bader_charge_e": -0.07, "bader_charges_e": {"C1": 0.03, "C4": 0.04, "C7": 0.03, "C10": 0.03, "C13": 0.03}, "work_function_eV": {"clean": 4.92, "with_it": 4.74}, "largest_move_of_a_slab_atom_Å": 0.01, "wavenumbers_cm-1": "30 48 54 60 67 81 83 270 533 602 740 796 841 871 884 893 936 968 1015 1028 1135 1159 1179 1189 1236 1260 1269 1276 1297 1300 1412 1426 1432 1434 1454 2804 2914 2923 2927 2935 2960 2966 2975 2978 2993", "poses_and_their_eV_above_it_on_the_structures_mesh": [["no bond to the slab", 0.0], ["no bond to the slab", 0.02]], "structure_Å": "C1 0.00 0.00 2.98; H2 0.80 -0.39 3.64; H3 0.41 0.02 1.96; C4 -0.46 1.42 3.38; H5 0.20 2.20 2.97; H6 -0.47 1.53 4.47; C7 -1.89 1.49 2.84; H8 -1.86 1.60 1.73; H9 -2.48 2.33 3.23; C10 -2.47 0.11 3.19; H11 -2.81 0.11 4.24; H12 -3.33 -0.16 2.56; C13 -1.28 -0.87 3.01; H14 -1.38 -1.45 2.08; H15 -1.25 -1.61 3.83"}, "run_times": ["a search for a fragment's poses with the learned potential PET-MAD (69 atoms): 605 s on 16 vCPUs (AMD EPYC).", "relaxations with a learned potential, and not DFT (69 atoms): 32 s on one shared H100.", "rev-vdW-DF2 relaxation of a slab, 6 runs (54 to 69 atoms): 20 to 531 s each on 16 vCPUs (AMD EPYC, Intel Xeon).", "rev-vdW-DF2 single point on a slab, with a search for lower electronic states, 3 runs (54 to 69 atoms): 17 to 216 s each on 16 vCPUs (AMD EPYC, Intel Xeon).", "r²SCAN+rVV10 single point on a slab, with a search for lower electronic states, 2 runs (54 to 69 atoms): 51 to 165 s each on 16 vCPUs (AMD EPYC, Intel Xeon).", "optB88-vdW single point on a slab, with a search for lower electronic states, 2 runs (54 to 69 atoms): 41 to 120 s each on 16 vCPUs (Intel Xeon).", "RPBE single point on a slab, with a search for lower electronic states, 2 runs (54 to 69 atoms): 41 to 60 s each on 16 vCPUs (AMD EPYC, Intel Xeon).", "rev-vdW-DF2 force constants of an adsorbate by finite differences in the DFT code, 3 runs (69 atoms): 597 to 1,024 s each on 16 vCPUs (Intel Xeon)."]}